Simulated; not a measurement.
{"formula": "HfZr3O8", "space_group": "I-42m", "property": "band gap", "method": {"name": "HSE06, without phonons or spin–orbit coupling, but for the values that name the coupling", "program": "dft"}, "notes": ["The change that spin–orbit coupling makes to the gap is from HSE06 made self-consistent with it.", "Coordinates of k are in the reciprocal axes of the conventional cell."], "structure": {"cell": {"a": 5.084, "c": 10.444}, "sites": [["Hf", "2a", 0, 0, 0], ["Zr", "2b", 0, 0, 0.5], ["Zr", "4d", 0, 0.5, 0.25], ["O", "8i", 0.2487, 0.2487, 0.098], ["O", "8i", 0.2501, 0.2501, 0.8487]], "relaxed_in": "r²SCAN", "starting_structure": "an ordered model of a disordered alloy, made by putting other elements into a structure from the Materials Project or the Crystallography Open Database and relaxing it with the learned potential PET-OMat"}, "values": {"band_gap_eV": 5.83, "gap_type": "indirect", "valence_top_at": "zone-boundary point k = (0, 0, 1)", "conduction_bottom_at": "Γ", "least_direct_gap_eV": 5.88, "least_direct_gap_at": "Γ", "band_gap_with_spin_orbit_eV": 5.83, "least_direct_gap_with_spin_orbit_eV": 5.88}, "ground_state": {"method": "r²SCAN", "program": "dft", "energy_above_hull_meV_per_atom": 32, "band_gap_eV": 4.72, "band_gap_with_spin_orbit_eV": 4.72, "magnetic_order": "none"}, "notes_on_the_results": {"on_the_method": {"known_error": "In our tests on crystals other than halides to which it gave 4 to 6 eV, HSE06 missed 14 measured band gaps by 0.4 eV on average, nearly always too narrow, and 28 edges of absorption by as much, either way."}}, "run_times": {"this_property": ["HSE06 single point with band energies, 2 runs (12 atoms): 11 s (32 k-points, bands at 1 k-point) and 26 s (75 k-points, bands at 7 k-points) on 16 vCPUs (AMD EPYC).", "HSE06+SOC single point with band energies (12 atoms, 32 k-points, bands at 1 k-point): 94 s on 16 vCPUs (Intel Xeon).", "Together these used 35 vCPU-minutes."]}}